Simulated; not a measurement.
{"formula": "ZnSnAs2", "space_group": "I-42d", "property": "sound speeds, the Debye temperature, and rough estimates of the thermal conductivity", "method": {"name": "Christoffel's equation for sound, starting from the crystal as relaxed in revPBE+D3", "program": "dft", "run_in": "revPBE+D3", "by_quantity": ["Debye temperature, longitudinal speed of sound, transverse speed of sound: revPBE+D3, from the elastic constants"], "in_general": "The elastic constants, from strained cells in the ground state's own method, give the speeds and the Debye temperature. Cahill's model gives the conductivity of a glass, and Slack's formula a rough one for the crystal, with no scattering calculated and the anharmonicity guessed from Poisson's ratio. In our test on 51 measured crystals, with r²SCAN's elastic constants, Slack's was typically off by a factor of 2.6, either way. The ground state's own program gives the stresses. Our own scripts fit the elastic constants to them, and apply the published formulas."}, "structure": {"cell": {"a": 5.827, "c": 11.694}, "sites": [["Zn", "4a", 0, 0, 0], ["Sn", "4b", 0, 0, 0.5], ["As", "8d", 0.2247, 0.25, 0.125]], "relaxed_in": "revPBE+D3", "starting_structure": "a measured one from the Crystallography Open Database"}, "values": {"longitudinal_sound_speed_of_a_polycrystal_in_km/s": 4.32, "shear_sound_speed_of_a_polycrystal_in_km/s": 2.38, "Debye_mean_of_the_sound_speeds_in_km/s": 2.62, "highest_sound_speed_in_any_direction_in_km/s": 4.62, "lowest_sound_speed_in_any_direction_in_km/s": 1.87, "acoustic_impedance_of_a_polycrystal_in_MRayl": 24.1, "Debye_temperature_from_the_elastic_constants_in_K": 268, "least_lattice_thermal_conductivity_at_300_K_by_Cahill's_model_in_W/(m_K)": 0.56, "lattice_thermal_conductivity_at_300_K_by_Slack's_formula_in_W/(m_K)": null}, "notes_on_the_results": {"notes": ["Sound, from the elastic constants by the DFT code's revPBE+D3: in a polycrystal 4.32 km/s lengthwise and 2.38 in shear, from a bulk modulus of 62.1 GPa, a shear modulus of 31.5 GPa and a density of 5.59 g/cm³. Its acoustic impedance is 24.1 MRayl.", "The three waves' speeds in km/s are 3.97, 2.78 and 2.77 along a; 4.02, 2.77 and 2.77 along c. Over all directions they range from 1.87 to 4.62.", "Debye temperature: 268 K, from a mean speed of 2.62 km/s, which is over the single crystal's directions and weights the slowest waves most.", "Cahill's model gives 0.56 W/(m K) at 300 K for the conductivity that its lattice would have as a glass, which is roughly the least that it could have.", "In revPBE+D3 it is a metal, whose electrons carry and scatter heat, so Slack's estimate is left out."]}, "run_times": {"this_calculation": ["revPBE+D3 relaxation in a fixed cell for the elastic constants, 4 runs (8 atoms, 12×12×12 k-mesh): from 1.8 min (6 steps) to 5.7 min (5 steps) on 16 vCPUs (Intel Xeon), summing to 13 min."]}}